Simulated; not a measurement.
{"formula": "C11H12Cl2N2OS", "space_group": "P-1", "property": "orbital make-up of the electronic states", "method": {"name": "r²SCAN+rVV10, with Löwdin's projections of the states", "program": "our DFT code", "known_error": "In our tests on 61 crystals, our DFT code and VASP agreed within 0.05 eV on a centre and 1 point on a share nine times in ten, but another choice of orbitals often changes a share by 10 to 60% of itself, and typically moves a centre by 0.1 eV, or by 0.3 for an early metal's d and 0.7 for a metal's p."}, "notes": ["Our DFT code projects the states on free atoms' orbitals, made orthogonal by Löwdin's method, and our own script averages over energy, so counts and shares are approximate.", "A shell's centre is the mean energy of the middle 80% of its filled states, over all its element's atoms, and its marks are the means around their 10% and 90% points. Its count includes its share of the bonds, so a formally empty shell has one too.", "Energies are from the valence-band top, and states are counted down to −12 eV. A shell may have gaps between its marks, so its centre is a mean and needn't be a level. Weight in a distant band can pull a mark far out, and the centre too.", "The shares of the highest filled and the lowest empty state are means over any states that are degenerate with them. Those within 0.3 eV can differ, since a flatter band nearby can outweigh that state.", "The rest of the states lies in shells that aren't named, such as most elements' outer s, or in no orbital, as between the atoms.", "The remaining notes are on the crystal's structure and ground state.", "In a crystal of molecules, the gap in r²SCAN+rVV10 was typically 35 to 45% narrower than by G₀W₀ in our tests."], "caution": "Some of these results are doubtful; see the notes after them.", "values": {"filled_shells": {"C 2p": {"electrons_per_atom": 2.7, "centre_eV": -5.19, "lower_mark_eV": -9.4, "upper_mark_eV": -1.8}, "H 1s": {"electrons_per_atom": 0.7, "centre_eV": -5.66, "lower_mark_eV": -10.0, "upper_mark_eV": -2.7}, "O 2p": {"electrons_per_atom": 4.6, "centre_eV": -3.98, "lower_mark_eV": -7.6, "upper_mark_eV": -1.5}, "N 2p": {"electrons_per_atom": 3.7, "centre_eV": -6.22, "lower_mark_eV": -10.6, "upper_mark_eV": -1.5}, "S 3p": {"electrons_per_atom": 4.4, "centre_eV": -1.25, "lower_mark_eV": -4.8, "upper_mark_eV": 0.0}, "Cl 3p": {"electrons_per_atom": 5.0, "centre_eV": -3.44, "lower_mark_eV": -6.8, "upper_mark_eV": -1.5}}, "shares_within_0.3_eV_of_the_valence_band_top_percent": {"S 3p": 74, "C 2p": 12, "Cl 3p": 5, "N 2p": 3, "O 2p": 2, "H 1s": 1, "the rest": 3}, "shares_within_0.3_eV_of_the_conduction_band_bottom_percent": {"C 2p": 54, "S 3p": 13, "O 2p": 12, "N 2p": 11, "H 1s": 4, "the rest": 6}, "shares_of_the_highest_filled_state_percent": {"S 3p": 77, "C 2p": 11, "Cl 3p": 6, "N 2p": 3, "H 1s": 1, "the rest": 2}, "shares_of_the_lowest_empty_state_percent": {"C 2p": 54, "O 2p": 13, "S 3p": 12, "N 2p": 10, "H 1s": 4, "Cl 3p": 1, "the rest": 5}}, "structure": {"cell": {"a": 5.958, "b": 10.877, "c": 11.065, "alpha": 110.42, "beta": 99.83, "gamma": 105.28}, "sites": [["C", "2i", -0.0028, 0.343, 0.0955], ["C", "2i", 0.0411, 0.4847, 0.3264], ["C", "2i", 0.1178, 0.3965, 0.2319], ["C", "2i", 0.1406, 0.2502, 0.5724], ["C", "2i", 0.157, 0.4805, 0.7158], ["C", "2i", 0.2007, 0.6207, 0.9467], ["C", "2i", 0.2785, 0.5326, 0.8519], ["C", "2i", 0.2786, 0.9637, 0.826], ["C", "2i", 0.3491, 0.8457, 0.7387], ["C", "2i", 0.3931, 0.2168, 0.4152], ["C", "2i", 0.4492, 0.101, 0.3174], ["H", "2i", 0.1373, 0.5282, 0.4325], ["H", "2i", 0.1331, 0.9239, 0.8655], ["H", "2i", 0.1631, 0.0659, 0.4536], ["H", "2i", 0.1913, 0.7684, 0.6546], ["H", "2i", 0.2712, 0.3678, 0.2632], ["H", "2i", 0.2163, 0.0184, 0.7683], ["H", "2i", 0.2808, 0.0303, 0.2365], ["H", "2i", 0.3613, 0.4287, 0.5763], ["H", "2i", 0.4302, 0.5031, 0.8841], ["H", "2i", 0.433, 0.0416, 0.9119], ["H", "2i", 0.4057, 0.7896, 0.7963], ["H", "2i", 0.5014, 0.9615, 0.6304], ["O", "2i", 0.48, 0.3405, 0.4357], ["N", "2i", 0.2364, 0.3897, 0.6186], ["N", "2i", 0.2316, 0.172, 0.4793], ["S", "2i", 0.0798, 0.8307, 0.3768], ["Cl", "2i", 0.0979, 0.2335, 0.9809], ["Cl", "2i", 0.3459, 0.682, 0.1159]], "relaxed_in": "r²SCAN+rVV10", "starting_structure": "a measured one from the Crystallography Open Database"}, "ground_state": {"method": "r²SCAN+rVV10", "program": "our DFT code", "energy_above_hull_meV_per_atom": 251, "magnetic_order": "none"}, "notes_on_the_results": {"notes": ["What a shell has below the lowest energy that is counted, as in the 2s bands of N, O and F, is left out, so its count can be short. That limit may run through a band here, so the marks and centres of H 1s and N 2p may depend on it.", "The remaining notes are on the crystal's structure and ground state.", "Its volume ends 7% smaller than in the measured structure from which it began. The calculation leaves out thermal and zero-point expansion."]}, "run_times": {"this_property": ["Our DFT code, r²SCAN+rVV10 single point with density of states (58 atoms, 45 k-points, 360-point k-mesh for the density of states): 2.6 min on 16 vCPUs (AMD EPYC)."]}}